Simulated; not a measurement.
{"formula": "MgCo2B2", "space_group": "Fddd", "property": "relaxed structure and formation energy", "method": {"name": "r²SCAN", "program": "dft", "known_error": "On alloys and other crystals with few anions or none in our tests, it missed measured formation enthalpies by 0.05 eV per atom and volumes by 1.5% on average. Its competing phases and elements may have used any of our builds. Put on one zero, their energies agreed within 0.13 meV per atom in nine of ten, but about one magnetic run in fifty ended in another state."}, "notes": ["A learned potential took the relaxation's first steps, and DFT finished it. No distortion of lower symmetry was looked for, except any that an order of spins or orbitals brings, so the crystal may be unstable against one.", "The hull is built from a list of measured and predicted phases of these elements, in the same method. Most of those were relaxed by a learned potential and then loosely by DFT, which in a few left the potential's cell as it was.", "In our tests the cohesive energies of 22 transition metals missed by 0.4 eV per atom on average, and a compound carries its elements' errors in proportion.", "The states at the Fermi level are averaged over about 0.1 eV.", "The formation energy is relative to hcp Mg, ferromagnetic fcc Co (lower in r²SCAN than its usual form) and α-rhombohedral B.", "r²SCAN puts the magnetic metals Cr, Fe and Co too low in energy beside many of their compounds, so one that has been made can seem unstable, most of all where that element is among its competing phases. In our tests, the formation energies of CoSb, Co₂P, Zr₂Co, HfCo₂, FeGe, FeSi and Cr₃Si lay about 0.1 to 0.2 eV per atom above measured ones, but those of Pt's alloys with Cr or Fe (CrPt₃, FePt, FePt₃ and Fe₃Pt) lay about as far below."], "values": {"formation_energy_eV_per_atom": -0.16, "energy_above_hull_meV_per_atom": 83, "cohesive_energy_eV_per_atom": 4.87, "band_gap_eV": 0.0, "states_at_fermi_level_per_eV_per_atom": 0.09, "unenhanced_sommerfeld_coefficient_mJ_per_K2_per_mol_of_atoms": 0.2, "density_g_per_cm3": 5.05, "volume_Å3_per_atom": 10.78, "magnetic_order": "none", "dimensions_of_bonding": 3, "is_polar": false, "nearest_neighbours_Å": {"Co–B": 1.91, "Mg–B": 2.61}, "neighbours": {"Mg": "10 B (2 at 2.61, 4 at 2.91 and 4 at 2.97 Å) and 8 Co (4 at 2.76 and 4 at 2.84 Å)", "Co": "4 B (2 at 1.91 and 2 at 1.97 Å), 3 Co (2 at 2.43 and 1 at 2.48 Å) and 4 Mg (2 at 2.76 and 2 at 2.84 Å)", "B": "4 Co (2 at 1.91 and 2 at 1.97 Å) and 5 Mg (1 at 2.61, 2 at 2.91 and 2 at 2.97 Å)"}, "shortest_distances_of_other_pairs_Å": {"Mg–Mg": 3.53}, "lowest_mixture_of_other_formulas": [{"formula": "MgCoB", "space_group": "P2_1/c", "share_of_atoms": 0.6, "formation_energy_eV_per_atom": -0.212, "structure_is_from": "our own calculations"}, {"formula": "CoB", "space_group": "Pnma", "share_of_atoms": 0.4, "formation_energy_eV_per_atom": -0.287, "structure_is_from": "the Materials Project"}], "energy_above_that_mixture_meV_per_atom": 83}, "structure": {"origin_choice": 2, "cell": {"a": 5.097, "b": 8.277, "c": 10.219}, "sites": [["Mg", "8a", 0.125, 0.125, 0.125], ["Co", "16g", 0.125, 0.125, 0.5034], ["B", "16f", 0.125, 0.4404, 0.125]], "relaxed_in": "r²SCAN", "before_relaxation": {"source": "a guess, made by putting other elements into a structure that a learned potential had relaxed, and scaling its cell", "space_group": "Fddd", "origin_choice": 2, "cell": {"a": 4.96, "b": 8.864, "c": 10.8}, "sites": [["Mg", "8a", 0.125, 0.125, 0.125], ["Co", "16g", 0.125, 0.125, 0.5006], ["B", "16f", 0.125, 0.4493, 0.125]]}}, "notes_on_the_results": {"notes": ["Another structure of this formula, one from OQMD in space group I4/mmm, lies 69 meV per atom below the crystal. That structure has a formation energy of −0.229 eV per atom and 9.6 Å³ per atom, and is listed with 5 atoms in its primitive cell. On its own mesh of k-points, that structure's gap is zero in r²SCAN.", "No lower state came from starting with parallel or opposed spins.", "It has no gap, as the valence and conduction bands overlap, by at least 0.38 eV."]}, "run_times": {"relaxation_and_ground_state": ["The learned potential PET-OMat, first guess at the structure, which DFT may not use (10 atoms): 10 s on 4 vCPUs (Intel Xeon).", "r²SCAN single point, 8 runs (10 atoms): from 11 s (7×7×7 k-mesh, light settings) to 34 s (7×7×7 k-mesh, spin-polarised, light settings) on 4 vCPUs (Intel Xeon), summing to 2.9 min.", "r²SCAN single point, 3 runs (spin-polarised, light settings): from 5 s to 6 s (both of those: 20 atoms, 180 k-points) on 16 vCPUs (AMD EPYC), summing to 17 s.", "r²SCAN relaxation (10 atoms, 384 k-points, 6 steps): 27 s on 16 vCPUs (Intel Xeon).", "r²SCAN single point with band energies, 2 runs (10 atoms, 384 k-points): 6 s (bands at 331 k-points) and 9 s (bands at 1,163 k-points) on 16 vCPUs (AMD EPYC).", "r²SCAN single point with band energies, 2 runs (10 atoms, 384 k-points): 11 s (bands at 21 k-points) and 13 s (bands at 15 k-points) on 4 vCPUs (Intel Xeon).", "Together these used 29 vCPU-minutes."]}}